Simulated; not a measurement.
{"formula": "Fe25Si9", "space_group": "P-3", "property": "relaxed structure and formation energy", "method": {"name": "r²SCAN", "program": "dft", "known_error": "On magnetic metals in our tests, it missed measured formation enthalpies by 0.08 eV per atom and volumes by 2% on average. Its competing phases and elements may have used any of our builds. Put on one zero, their energies agreed within 0.13 meV per atom in nine of ten, but about one magnetic run in fifty ended in another state."}, "notes": ["A learned potential took the relaxation's first steps, and DFT finished it. No distortion of lower symmetry was looked for, except any that an order of spins or orbitals brings, so the crystal may be unstable against one.", "The hull is built from a list of measured and predicted phases of these elements, in the same method. Most of those were relaxed by a learned potential and then loosely by DFT, which in a few left the potential's cell as it was.", "In our tests the cohesive energies of 22 transition metals missed by 0.4 eV per atom on average, and a compound carries its elements' errors in proportion.", "The states at the Fermi level are averaged over about 0.1 eV.", "A label such as Fe1 counts that element's sites, in the structure's order.", "The formation energy is relative to ferromagnetic bcc Fe and diamond Si.", "Our list of phases has no other structure of this formula, so none was compared.", "r²SCAN puts the magnetic metals Cr, Fe and Co too low in energy beside many of their compounds, so one that has been made can seem unstable, most of all where that element is among its competing phases. In our tests, the formation energies of CoSb, Co₂P, Zr₂Co, HfCo₂, FeGe, FeSi and Cr₃Si lay about 0.1 to 0.2 eV per atom above measured ones, but those of Pt's alloys with Cr or Fe (CrPt₃, FePt, FePt₃ and Fe₃Pt) lay about as far below.", "r²SCAN can give a metal moments that are too large, or that the real one lacks, and can choose the wrong order."], "structure": {"cell": {"a": 6.818, "c": 9.735}, "sites": [["Fe", "1a", 0, 0, 0], ["Fe", "2c", 0, 0, 0.2511], ["Fe", "2d", "1/3", "2/3", 0.1308], ["Fe", "2d", "1/3", "2/3", 0.7371], ["Fe", "6g", 0.0217, 0.3419, 0.5743], ["Fe", "6g", 0.0257, 0.3567, 0.3215], ["Fe", "6g", 0.0872, 0.6765, 0.9366], ["Si", "1b", 0, 0, 0.5], ["Si", "2d", "1/3", "2/3", 0.4781], ["Si", "6g", 0.0068, 0.6809, 0.1832]], "relaxed_in": "r²SCAN", "before_relaxation": {"source": "a guess, made by putting other elements into another crystal's structure, and relaxing or resizing it with learned potentials", "space_group": "P-3", "cell": {"a": 6.8, "c": 9.786}, "sites": [["Fe", "1a", 0, 0, 0], ["Fe", "2c", 0, 0, 0.2527], ["Fe", "2d", "1/3", "2/3", 0.1333], ["Fe", "2d", "1/3", "2/3", 0.7409], ["Fe", "6g", 0.0203, 0.3404, 0.5737], ["Fe", "6g", 0.026, 0.3577, 0.3222], ["Fe", "6g", 0.0879, 0.6764, 0.9375], ["Si", "1b", 0, 0, 0.5], ["Si", "2d", "1/3", "2/3", 0.4819], ["Si", "6g", 0.006, 0.68, 0.1838]]}}, "values": {"formation_energy_eV_per_atom": -0.168, "energy_above_hull_meV_per_atom": 53, "cohesive_energy_eV_per_atom": 4.83, "band_gap_eV": 0.0, "states_at_fermi_level_per_eV_per_atom": 0.58, "unenhanced_sommerfeld_coefficient_mJ_per_K2_per_mol_of_atoms": 1.38, "density_g_per_cm3": 6.99, "volume_Å3_per_atom": 11.53, "magnetic_order": "ferromagnetic", "kind_of_order_is_decided_in_this_method": true, "net_moment_μB_per_formula_unit": 57.27, "dimensions_of_bonding": 3, "is_polar": false, "nearest_neighbours_Å": {"Fe–Si": 2.3, "Fe–Fe": 2.42}, "neighbours": {"Fe1": "8 Fe (2 at 2.44 and 6 at 2.63 Å) and 6 Si at 2.83 Å", "Fe2": "4 Si (3 at 2.30 and 1 at 2.42 Å) and 7 Fe (1 at 2.44, 3 at 2.45 and 3 at 2.83 Å)", "Fe3": "3 Si at 2.33 Å and 9 Fe (3 at 2.55, 3 at 2.72 and 3 at 2.81 Å) [distorted icosahedron]", "Fe4": "9 Fe (3 at 2.44, 3 at 2.59 and 3 at 2.69 Å) and 4 Si (3 at 2.47 and 1 at 2.52 Å)", "Fe5": "4 Si (1 at 2.36, 2 at 2.37 and 1 at 2.45 Å) and 9 Fe at 2.45 to 2.83 Å", "Fe6": "8 Fe at 2.44 to 2.81 Å and 4 Si at 2.51 to 2.79 Å", "Fe7": "4 Si (3 at 2.33 to 2.48 and 1 at 3.00 Å) and 10 Fe at 2.42 to 2.97 Å", "Si1": "8 Fe (6 at 2.37 and 2 at 2.42 Å) [cube]", "Si2": "10 Fe at 2.36 to 2.60 Å", "Si3": "12 Fe at 2.30 to 3.00 Å"}, "shortest_distances_of_other_pairs_Å": {"Si–Si": 3.66}, "lowest_mixture_of_other_formulas": [{"formula": "Fe3Si", "space_group": "Pm-3n", "share_of_atoms": 0.941, "formation_energy_eV_per_atom": -0.217, "structure_is_from": "our own calculations"}, {"formula": "FeSi", "space_group": "P2_13", "share_of_atoms": 0.059, "formation_energy_eV_per_atom": -0.276, "structure_is_from": "the Materials Project"}], "energy_above_that_mixture_meV_per_atom": 53}, "notes_on_the_results": {"notes": ["The Fe₃Si in the mixture lies 15 meV per atom below a measured form, which is in space group Fm-3m (COD 9015475).", "The relaxed crystal is itself among the listed phases, one built by analogy with a form of Ni₂₅Si₉."]}, "run_times": {"relaxation_and_ground_state": ["The learned potential PET-OMat, first guess at the structure, which DFT may not use (34 atoms): 8 s on 4 vCPUs (AMD EPYC).", "r²SCAN single point (34 atoms, 24 k-points, spin-polarised): 41 s on 4 vCPUs (Intel Xeon).", "r²SCAN single point, 35 runs: from 9 s (34 atoms, 150 k-points, light settings) to 2.7 min (68 atoms, 75 k-points, spin-polarised, light settings) on 16 vCPUs, summing to 25 min.", "r²SCAN relaxation, 4 runs (spin-polarised): from 66 s (34 atoms, 150 k-points, 6 steps) to 5.5 min (34 atoms, 150 k-points, 21 steps) on 16 vCPUs, summing to 11 min.", "r²SCAN single point, with its SCF unconverged, 4 runs (spin-polarised, light settings): from 5.1 min (34 atoms, 150 k-points) to 13 min (68 atoms, 75 k-points) on 16 vCPUs (AMD EPYC), summing to 33 min.", "r²SCAN single point, 4 runs (spin-polarised, light settings): from 6.3 min (34 atoms, 150 k-points) to 35 min (68 atoms, 75 k-points) on 32 vCPUs, summing to 67 min.", "r²SCAN single point, 15 runs (spin-polarised, light settings): from 56 s (34 atoms, 150 k-points) to 5.3 min (68 atoms, 75 k-points) on 16 vCPUs, summing to 34 min.", "r²SCAN single point with band energies (34 atoms, 288 k-points, bands at 116 k-points, spin-polarised): 84 s on 16 vCPUs (AMD EPYC).", "Together these used 64 vCPU-hours."]}}